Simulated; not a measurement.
{"formula": "Na2B8O13", "space_group": "P2_1/c", "property": "relaxed structure and ground state", "method": {"name": "rev-vdW-DF2", "program": "VASP 6.6.1", "in_general": "The crystal is relaxed with density functional theory in VASP, a plane-wave PAW code, using rev-vdW-DF2, a nonlocal van der Waals functional, with spin. DFT starts from a learned potential's guess (PET-MAD or PET-OMat) where that lies near the starting structure, and from the starting structure too where the guess goes far. A few collinear magnetic orders are tried wherever a moment survives, and the relaxation keeps the starting symmetry unless such an order lowers it. All this is at 0 K, for perfectly ordered crystals, without zero-point energy, spin–orbit coupling or a Hubbard U. VASP gives the energies, forces and stresses, and our own optimiser moves the atoms and the cell, with the stress corrected for the finite cutoff."}, "values": {"volume_Å3_per_atom": 10.46, "density_g_per_cm3": 2.35, "formation_energy_eV_per_atom": -2.502, "band_gap_eV": 5.45, "least_direct_gap_eV": 5.45, "magnetic_order": "none"}, "structure": {"cell": {"a": 8.371, "b": 17.806, "c": 6.516, "beta": 97.7}, "sites": [["Na", "4e", 0.0189, 0.1354, 0.401], ["Na", "4e", 0.4339, 0.5997, 0.4576], ["B", "4e", 0.0333, 0.6722, 0.521], ["B", "4e", 0.1796, 0.082, 0.9235], ["B", "4e", 0.1949, 0.0121, 0.5792], ["B", "4e", 0.2203, 0.2183, 0.9068], ["B", "4e", 0.2601, 0.5051, 0.7306], ["B", "4e", 0.2694, 0.7455, 0.963], ["B", "4e", 0.3205, 0.6073, 0.988], ["B", "4e", 0.4625, 0.2002, 0.441], ["O", "4e", 0.0293, 0.1027, 0.0095], ["O", "4e", 0.0544, 0.2303, 0.9039], ["O", "4e", 0.1348, 0.0625, 0.7048], ["O", "4e", 0.1803, 0.6887, 0.4552], ["O", "4e", 0.184, 0.0349, 0.3724], ["O", "4e", 0.2092, 0.6751, 0.9573], ["O", "4e", 0.2528, 0.5578, 0.1353], ["O", "4e", 0.2727, 0.0224, 0.0381], ["O", "4e", 0.2879, 0.1499, 0.9269], ["O", "4e", 0.3007, 0.2147, 0.3886], ["O", "4e", 0.3332, 0.5724, 0.7875], ["O", "4e", 0.4351, 0.7418, 0.4785], ["O", "4e", 0.4809, 0.6306, 0.0878]], "relaxed_in": "rev-vdW-DF2", "starting_structure": "a measured one from the Crystallography Open Database", "before_relaxation": {"space_group": "P2_1/c", "cell": {"a": 8.429, "b": 17.796, "c": 6.542, "beta": 96.49}, "sites": [["Na", "4e", 0.0367, 0.1374, 0.4181], ["Na", "4e", 0.4234, 0.5994, 0.459], ["B", "4e", 0.0231, 0.6733, 0.5148], ["B", "4e", 0.1859, 0.0818, 0.9384], ["B", "4e", 0.199, 0.0115, 0.5938], ["B", "4e", 0.2327, 0.216, 0.9183], ["B", "4e", 0.2561, 0.5058, 0.7429], ["B", "4e", 0.2626, 0.7448, 0.9731], ["B", "4e", 0.3181, 0.6079, 0.9918], ["B", "4e", 0.4724, 0.2023, 0.4463], ["O", "4e", 0.0363, 0.1046, 0.0232], ["O", "4e", 0.0693, 0.2287, 0.9068], ["O", "4e", 0.1474, 0.0622, 0.7236], ["O", "4e", 0.171, 0.691, 0.4608], ["O", "4e", 0.1824, 0.0334, 0.3888], ["O", "4e", 0.2062, 0.6745, 0.969], ["O", "4e", 0.2563, 0.5578, 0.1435], ["O", "4e", 0.2702, 0.0218, 0.0526], ["O", "4e", 0.2964, 0.148, 0.9417], ["O", "4e", 0.3143, 0.2179, 0.403], ["O", "4e", 0.3257, 0.573, 0.7921], ["O", "4e", 0.4237, 0.7405, 0.4891], ["O", "4e", 0.4761, 0.6324, 0.0766]]}}, "measured": ["The calculation began from the structure of COD 8103738 (Zeitschrift fuer Kristallographie (149,1979-) 217 444 2002)."], "notes_on_the_results": {"notes": ["Relaxed Na₂B₈O₁₃: space group P2_1/c, 92 atoms in the primitive cell, 10.46 Å³ per atom, 2.35 g/cm³", "Neighbours: Na1 has 8 O at 2.28 to 2.83 Å. Na2 has 8 O at 2.46 to 2.81 Å. B1, B3, B4, B5, B6 and B8 have 3 O at 1.34 to 1.40 Å. B2 and B7 have 4 O at 1.46 to 1.52 Å. O1, O2, O3, O11, O12 and O13 have 2 B at 1.35 to 1.49 Å (117 to 133° apart) and 1 Na at 2.41 to 2.63 Å. O4, O7 and O8 have 2 B at 1.36 to 1.47 Å (122 to 132° apart) and 2 Na at 2.53 to 2.83 Å. O5 has 2 B at 1.39 and 1.40 Å (121° apart) and 1 Na at 2.28 Å. O6 and O9 have 2 B (1 at 1.34 to 1.35 and 1 at 1.51 to 1.52 Å) (119 to 121° apart) and 1 Na at 2.34 to 2.51 Å. O10 has 2 B at 1.38 Å (128° apart) and 1 Na at 2.76 Å. The shortest Na–B distance is 2.80 Å and Na–Na 3.74 Å.", "Formation energy: −2.502 eV per atom, from bcc Na (space group Im-3m), α-rhombohedral B (space group R-3m) and O₂ molecules.", "Magnetism: no moments survive from a start with parallel spins.", "Band gap (rev-vdW-DF2): 5.45 eV, direct, at Γ."]}, "run_times": {"this_calculation": ["The learned potential PET-MAD, first guess at the structure, which DFT may not use (92 atoms): 47 s on 4 vCPUs (AMD EPYC).", "VASP, rev-vdW-DF2 single point, 2 runs (92 atoms): 8.8 min (6 k-points, spin-polarised, light settings) and 16 min (24 k-points) on 32 vCPUs (AMD EPYC).", "The learned potential PET-OMat, finite-difference Hessian to precondition DFT's relaxation (92 atoms): 66 s on 4 vCPUs (AMD EPYC).", "VASP, rev-vdW-DF2 relaxation (92 atoms, 6 k-points, 6 steps): 27 min on 32 vCPUs (AMD EPYC).", "VASP, rev-vdW-DF2 single point with band energies (92 atoms, 12 k-points, bands at 47 k-points): 40 min on 32 vCPUs (AMD EPYC).", "Together these used 49 vCPU-hours."]}}